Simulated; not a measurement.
{"formula": "ZnSnO3", "space_group": "R-3", "property": "point defect", "of": {"defect": "Ni on Sn's site"}, "method": {"name": "HSE06 supercell at one k-point, with the atoms held where r²SCAN left them after a search in PBEsol, and corrected for its size", "program": "VASP 6.6.1, with our DFT code for the band gap and the permittivities, and pydefect 0.10.1 for the correction", "known_error": "Twelve levels of V to Ni in five semiconductors, none an oxide or halide, lay 0.2 eV too near the valence band on average and up to 0.75."}, "notes": ["Charges from +4 to −4 were calculated, in a supercell of 80 atoms whose images lie 10.6 Å apart. There, at one mean-value k-point, away from Γ, VASP relaxed 46 defect structures with PBEsol, and then, with r²SCAN, the best at each charge that the defect held. A relaxation stops, often at its first step in the second functional, once it is predicted to gain under 4 meV more in the first or 8 meV in the second, and that gain is counted. One that runs out of steps may have up to 50 meV left. The size correction (after Kumagai and Oba) uses a static permittivity of 11.8 to 17.7 by axis.", "Where Ni has a partly filled d or f shell, its levels are less sure, since its structures and spins come from semilocal functionals, and a hybrid too can misplace such a shell.", "Only the nearest neighbours are listed, so longer bonds may be left out.", "The remaining notes are on the crystal's structure and ground state.", "A real form can lie above another if it is made at high pressure or temperature. DFT can also misrank two forms, as r²SCAN puts rutile above anatase, and hcp Co above bcc.", "The gap of an oxide of Zn, Cd, In or tetravalent Sn in r²SCAN is often half the real one."], "caution": "Some of these results are doubtful; see the notes after them.", "structure": {"cell": {"a": 5.3, "c": 14.058}, "sites": [["Zn", "6c", 0, 0, 0.1351], ["Sn", "6c", 0, 0, 0.3503], ["O", "18f", 0.0074, 0.3061, 0.2519]], "relaxed_in": "r²SCAN", "starting_structure": "a calculated one from the Materials Project"}, "values": {"host_band_gap_eV": 3.35, "stable_charges": [0, -1, -2], "transition_levels": [{"charges": "0/-1", "above_valence_band_eV": 1.87, "below_conduction_band_eV": 1.49}, {"charges": "-1/-2", "above_valence_band_eV": 2.2, "below_conduction_band_eV": 1.15}]}, "ground_state": {"method": "r²SCAN", "program": "our DFT code", "energy_above_hull_meV_per_atom": 55, "magnetic_order": "none"}, "notes_on_the_results": {"notes": ["VASP then ran HSE06 on eight of the defect's structures and on the perfect cell, with the atoms held. Those are the states that were stable in r²SCAN or might become so, with any other spin that lay lowest in PBEsol but that neither of the two could hold, and the hybrid hasn't tested any other charge. The valence-band top is the perfect cell's highest level, moved by r²SCAN's step from its k-point to the true top, and the gap of 3.4 eV is HSE06's by our DFT code. These values leave out spin–orbit coupling, which hardly changes the ground state's gap.", "As the Fermi level rises through the gap, the defect's charge goes from 0 to −1, then −2. (0/−1) lies 1.87 eV above the valence-band top and 1.49 eV below the conduction-band bottom. (−1/−2) lies 2.20 eV above the valence-band top and 1.15 eV below the conduction-band bottom. No positive state was found to be stable in the gap (though the crossing (+1/0) lies only 0.36 eV inside the valence band).", "Counting from the valence-band top, the study from r²SCAN's energies, in the same gap, has (+2/0) at 0.32 eV; (0/−1) at 2.48 eV; (−1/−2) at 2.78 eV. Not all of that study's levels are settled.", "At a charge of −2, with two unpaired electrons and 87% of the atoms' spin on one Ni, it has 6 O at 2.06 to 2.13 Å, where Sn had 6 O at 2.04 to 2.12 Å. At a charge of −1, with one unpaired electron and 76% of the atoms' spin on one Ni, it has 6 O at 1.92 to 2.12 Å, where Sn had 6 O at 2.04 to 2.12 Å. At a charge of 0, it has 6 O at 1.91 Å, where Sn had 6 O at 2.04 to 2.12 Å.", "In HSE06 some of the charge is in a band at a charge of +4 and −4, so those are left out.", "At a charge of +1, HSE06 leaves a force of 1.5 eV/Å, net of any in the perfect cell, on an atom of a localised state that misses being stable by 0.36 eV, so that state might gain up to some tenths of an eV by relaxing.", "HSE06 often makes so wide a gap too narrow, by a few tenths of an eV or, in the widest, by over 2 eV, so levels may lie further from one edge or both than is given, and one just inside the true gap may be missed.", "The remaining notes are on the crystal's structure and ground state.", "Another structure of this formula, one from the Materials Project in space group R3c, lies 23 meV per atom below the crystal."]}, "run_times": {"this_property": ["Our DFT code, r²SCAN single point (10 atoms, 98 k-points): 5 s on 4 vCPUs (AMD EPYC).", "Our DFT code, HSE06 single point with band energies (10 atoms, 98 k-points, bands at 1 k-point): 27 s on 16 vCPUs (AMD EPYC).", "Our DFT code, r²SCAN single point with band energies (10 atoms, 196 k-points, bands at 4 k-points): 8 s on 4 vCPUs (AMD EPYC).", "Our DFT code, r²SCAN DFPT Γ-point phonons, permittivity and Born charges with their ground state (10 atoms, 5×5×5 k-mesh, further k-points of its own for the field's response): 19 s on 16 vCPUs (AMD EPYC).", "pydefect, finite-size charge corrections, 60 runs: 1 to 4 s each on 4 vCPUs, summing to 2.4 min.", "Its runs, timed or not, include those on the perfect crystal, and the semilocal search for the defect's structures."]}}